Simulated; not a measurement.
{"material": "amorphous La₀.₇Si₀.₃O₁.₆₅ on monolayer MoSe₂", "family": "amorphous insulators on monolayer channels", "design": {"channel": "MoSe2", "host": "La", "guest": "Si", "share": 0.3, "nitrogen": 0}, "what": "one periodic stack of amorphous La₀.₇Si₀.₃O₁.₆₅ and monolayer MoSe₂, with two interfaces", "formula": "La30Mo12H8O75Se24Si13", "method": "A stack is periodic, with one perfect trigonal prismatic sheet of 12 formula units between the two faces of a film of the insulator. The film was melted and quenched alone by the learned potential PET-MAD, with every mass set to 25 u, and four hydrogens on each face, which extra anions balance (two H₂O in an oxide). Restraints kept it within 21 Å, the anions apart, and each hydrogen on an anion near its face. That potential, with D3's dispersion, laid the sheet on the film and set the stack's height. Then r²SCAN+rVV10 relaxed its atoms for up to about eight steps at Γ, and r²SCAN at one other k-point lined up the sheet and the film's middle by the potentials at their atoms. The insulator's edges are medians over 6 cells of the glass alone, which PET-MAD quenched and r²SCAN relaxed. They are from PBE0 with 1/ε∞ of exact exchange, in one snapshot of PET-MAD's zero-point and 300 K vibrations. The sheet is cut from the 2H crystal, as r²SCAN+rVV10 relaxes that. Its edges are the free sheet's in HSE06, each moved as spin–orbit coupling moves r²SCAN's. The code is our DFT code, but for the crystal, the spin–orbit shifts and the glass's ε∞, which are VASP's.", "check_against_measurements": {"summary": "This method failed its check, against 20 barriers for holes by photoemission on MoS₂ and WS₂ of one or more layers. A change of insulator was 1.31 eV off (root mean square), where 0.5 was allowed and predicting no change gives 1.28. The values were 1.0 eV off, and the worst, one each of TiO₂ and ZnO, 2.5 eV. Three changes of channel on silica were 0.95 eV off, against 0.57. Six conduction edges by internal photoemission were from 0.4 eV too low to 1.4 eV too high. These figures are from before hydrogen was tethered to the anions in the melt. The channel's gap, which the barrier for electrons subtracts, is unchecked, as are the density, the permittivity and the bonds.", "properties": {}}, "caveats": ["The barriers rest on the dipoles of the film's faces, which the potential and the assumed amount of hydrogen set, and the standard errors leave that out. The potential feels no long-range field, and nothing keeps a film unpolarised. So a stack's barriers are for the film's middle, between faces whose own can differ by 2 eV. An insulator that is grown on a sheet may meet it quite differently, and its screening of the sheet's gap isn't included.", "A stack has a gap if r²SCAN gives it over 0.3 eV at its one k-point. The others are averaged in, and the mean is unsound if they are the majority.", "By our own rule, a cell is partly crystallised if its cations' strongest Bragg peak is over half a perfect crystal's. Glassy ones have 0.15 to 0.4 of it, and some lie between.", "The hybrid's gaps of these glasses can miss those of real films by about 2 eV either way. Silica's is 9.9 eV against a measured 8.9 (Afanas'ev and Stesmans, 2000).", "The quick quench leaves defects in some films, such as molecules of water, or silicon with under four anions."], "this_stack": {"electron_barrier_ev": 3.031, "hole_barrier_ev": 1.198, "r2scan_gap_at_one_k_point_ev": 1.871}, "mean_of_all_stacks": {"electron_barrier_ev": 3.182, "hole_barrier_ev": 1.05, "percent_with_a_gap": 100.0}, "partly_crystallised": false, "strongest_bragg_peak_of_the_cations": 0.225, "closest_pair_across_without_hydrogen": {"atoms": "Se–O", "angstrom": 3.01}, "hydrogens_on_no_anion": 0, "oxygens_with_two_or_more_hydrogens": 0, "silicons_with_under_four_anions": 0, "quench_ps": 15.0, "structure_from_learned_potential": {"lattice_angstrom": [[11.46, 0.0, 0.0], [-5.73, 9.924, 0.0], [0.0, 0.0, 26.49]], "sites_fractional": [["Mo", 0.1663, 0.678, 0.0467], ["Se", 0.8353, 0.3473, 0.9847], ["Se", 0.8348, 0.3464, 0.1085], ["Mo", 0.3329, 0.0113, 0.0471], ["Se", 0.0009, 0.6788, 0.9839], ["Se", 0.0006, 0.6794, 0.1091], ["Mo", 0.1672, 0.1795, 0.0463], ["Se", 0.8341, 0.8459, 0.9837], ["Se", 0.8353, 0.8466, 0.1085], ["Mo", 0.334, 0.5123, 0.0465], ["Se", 0.0009, 0.1791, 0.9834], ["Se", 0.0006, 0.1788, 0.1089], ["Mo", 0.5005, 0.846, 0.0466], ["Se", 0.1681, 0.5124, 0.9841], ["Se", 0.1671, 0.5117, 0.1089], ["Mo", 0.5004, 0.3468, 0.047], ["Se", 0.1682, 0.0131, 0.9841], ["Se", 0.1663, 0.0124, 0.1089], ["Mo", 0.6678, 0.6802, 0.0466], ["Se", 0.3347, 0.346, 0.9838], ["Se", 0.3331, 0.3455, 0.1091], ["Mo", 0.8353, 0.0131, 0.0462], ["Se", 0.5007, 0.6796, 0.9842], ["Se", 0.5009, 0.6799, 0.109], ["Mo", 0.6674, 0.1794, 0.0465], ["Se", 0.3324, 0.8445, 0.9848], ["Se", 0.3336, 0.8451, 0.1094], ["Mo", 0.8348, 0.5145, 0.0466], ["Se", 0.4992, 0.1787, 0.9856], ["Se", 0.5007, 0.1793, 0.1093], ["Mo", 0.0008, 0.8451, 0.0461], ["Se", 0.6678, 0.5141, 0.9848], ["Se", 0.6678, 0.5135, 0.1092], ["Mo", 0.0023, 0.3455, 0.0463], ["Se", 0.668, 0.0128, 0.9842], ["Se", 0.6678, 0.0139, 0.1082], ["La", 0.4164, 0.4032, 0.64], ["O", 0.224, 0.4279, 0.6188], ["O", 0.7356, 0.0363, 0.8526], ["Si", 0.9398, 0.1036, 0.6018], ["La", 0.7454, 0.7145, 0.6116], ["O", 0.7276, 0.918, 0.2083], ["La", 0.7171, 0.2297, 0.8688], ["La", 0.4698, 0.6766, 0.525], ["O", 0.9552, 0.7782, 0.2379], ["O", 0.7688, 0.875, 0.3057], ["Si", 0.0914, 0.4024, 0.6485], ["O", 0.79, 0.3866, 0.7209], ["La", 0.0264, 0.8815, 0.7787], ["O", 0.477, 0.2159, 0.4155], ["O", 0.5303, 0.9019, 0.5636], ["O", 0.3729, 0.331, 0.8221], ["La", 0.0894, 0.9138, 0.5596], ["O", 0.3217, 0.6747, 0.6998], ["O", 0.5381, 0.3193, 0.7055], ["O", 0.0715, 0.5136, 0.3066], ["O", 0.538, 0.8503, 0.2808], ["O", 0.9917, 0.5499, 0.5066], ["O", 0.8911, 0.1965, 0.7837], ["O", 0.5413, 0.1105, 0.49], ["Si", 0.1989, 0.1755, 0.3508], ["O", 0.3361, 0.9323, 0.7843], ["O", 0.7213, 0.8138, 0.5337], ["O", 0.0261, 0.0355, 0.6237], ["O", 0.327, 0.4194, 0.5087], ["O", 0.3076, 0.1062, 0.4892], ["O", 0.0665, 0.0303, 0.364], ["O", 0.5845, 0.0056, 0.7174], ["O", 0.7468, 0.6741, 0.3719], ["O", 0.9632, 0.7197, 0.6019], ["O", 0.6084, 0.9238, 0.382], ["La", 0.39, 0.0749, 0.7185], ["Si", 0.7139, 0.5174, 0.3741], ["O", 0.1251, 0.8915, 0.8576], ["O", 0.246, 0.197, 0.6783], ["Si", 0.3524, 0.591, 0.743], ["O", 0.7481, 0.9192, 0.7737], ["O", 0.3654, 0.4655, 0.7219], ["O", 0.573, 0.1946, 0.3264], ["O", 0.7826, 0.0136, 0.6145], ["Si", 0.681, 0.365, 0.6763], ["O", 0.8536, 0.9884, 0.4481], ["O", 0.2612, 0.6144, 0.4906], ["Si", 0.8477, 0.0506, 0.8117], ["La", 0.733, 0.0335, 0.5153], ["O", 0.854, 0.2646, 0.3703], ["Si", 0.1455, 0.6307, 0.3486], ["Si", 0.4879, 0.2507, 0.3546], ["O", 0.0632, 0.3788, 0.7079], ["O", 0.9789, 0.0428, 0.8254], ["O", 0.3104, 0.6925, 0.3585], ["O", 0.0423, 0.6885, 0.7405], ["La", 0.4509, 0.0607, 0.574], ["La", 0.1683, 0.7454, 0.4667], ["O", 0.0594, 0.3117, 0.4554], ["La", 0.8423, 0.0595, 0.3663], ["O", 0.7679, 0.0961, 0.2817], ["Si", 0.4143, 0.0845, 0.4544], ["La", 0.5537, 0.706, 0.3525], ["La", 0.0856, 0.1076, 0.4611], ["O", 0.5262, 0.6339, 0.4413], ["O", 0.0848, 0.5603, 0.4046], ["O", 0.698, 0.5536, 0.5354], ["La", 0.6392, 0.4241, 0.791], ["O", 0.1248, 0.932, 0.6862], ["La", 0.1055, 0.4074, 0.534], ["O", 0.3335, 0.1721, 0.3315], ["O", 0.7268, 0.4857, 0.4328], ["La", 0.5169, 0.8353, 0.651], ["La", 0.7776, 0.7242, 0.4679], ["La", 0.2636, 0.4792, 0.4181], ["O", 0.2443, 0.2616, 0.403], ["La", 0.4909, 0.3682, 0.4987], ["La", 0.345, 0.1017, 0.8494], ["O", 0.1326, 0.7656, 0.3426], ["O", 0.7347, 0.6769, 0.7747], ["O", 0.0419, 0.5008, 0.6236], ["O", 0.2291, 0.0944, 0.776], ["O", 0.709, 0.4984, 0.6446], ["O", 0.3518, 0.4951, 0.3279], ["O", 0.0038, 0.0675, 0.7194], ["O", 0.1437, 0.2432, 0.3096], ["La", 0.8448, 0.3408, 0.2977], ["La", 0.877, 0.3852, 0.4426], ["O", 0.5145, 0.633, 0.6075], ["La", 0.7999, 0.168, 0.6999], ["O", 0.8285, 0.432, 0.8279], ["O", 0.8347, 0.2773, 0.524], ["O", 0.3614, 0.9275, 0.6492], ["La", 0.4452, 0.9398, 0.3412], ["La", 0.9538, 0.7941, 0.3176], ["O", 0.6812, 0.2518, 0.6388], ["O", 0.0162, 0.8546, 0.4798], ["O", 0.5703, 0.3278, 0.8796], ["La", 0.14, 0.7334, 0.6629], ["O", 0.5593, 0.4158, 0.3537], ["O", 0.4868, 0.0144, 0.8815], ["Si", 0.6738, 0.7634, 0.7505], ["O", 0.3499, 0.9468, 0.4229], ["O", 0.6834, 0.779, 0.69], ["O", 0.5097, 0.7066, 0.7657], ["O", 0.5617, 0.1855, 0.8019], ["O", 0.983, 0.1231, 0.543], ["La", 0.5147, 0.9183, 0.8012], ["Si", 0.1029, 0.0597, 0.6789], ["O", 0.8231, 0.5125, 0.3373], ["O", 0.9775, 0.248, 0.627], ["La", 0.1779, 0.2678, 0.7664], ["Si", 0.6979, 0.9371, 0.2672], ["O", 0.4539, 0.274, 0.5776], ["La", 0.8364, 0.469, 0.5718], ["La", 0.0077, 0.4966, 0.7743], ["O", 0.2456, 0.8656, 0.5474], ["O", 0.2415, 0.5368, 0.788], ["H", 0.2136, 0.3388, 0.3061], ["H", 0.9393, 0.788, 0.203], ["H", 0.3069, 0.5371, 0.3112], ["H", 0.6573, 0.8377, 0.1928], ["H", 0.4654, 0.96, 0.9116], ["H", 0.0685, 0.8785, 0.8864], ["H", 0.3924, 0.3963, 0.8484], ["H", 0.5802, 0.3831, 0.9086]]}, "structure_after_r2scan": {"lattice_angstrom": [[11.46, 0.0, 0.0], [-5.73, 9.924, 0.0], [0.0, 0.0, 26.49]], "sites_fractional": [["Mo", 0.1701, 0.69, 0.0503], ["Se", 0.8382, 0.3583, 0.9875], ["Se", 0.8382, 0.3588, 0.1126], ["Mo", 0.3374, 0.0245, 0.0509], ["Se", 0.0052, 0.6912, 0.9867], ["Se", 0.0045, 0.6918, 0.113], ["Mo", 0.1715, 0.1918, 0.0503], ["Se", 0.8388, 0.8588, 0.9867], ["Se", 0.841, 0.8584, 0.1123], ["Mo", 0.338, 0.5249, 0.0502], ["Se", 0.0051, 0.1913, 0.9873], ["Se", 0.0046, 0.1911, 0.1132], ["Mo", 0.505, 0.8592, 0.0504], ["Se", 0.1714, 0.5243, 0.9874], ["Se", 0.1709, 0.524, 0.1131], ["Mo", 0.5047, 0.3586, 0.0506], ["Se", 0.1727, 0.0261, 0.9875], ["Se", 0.17, 0.0241, 0.1132], ["Mo", 0.6725, 0.693, 0.05], ["Se", 0.3384, 0.3583, 0.9874], ["Se", 0.338, 0.3584, 0.1132], ["Mo", 0.8389, 0.0248, 0.0501], ["Se", 0.5049, 0.6925, 0.9875], ["Se", 0.5051, 0.692, 0.1126], ["Mo", 0.6706, 0.1914, 0.0501], ["Se", 0.3362, 0.8571, 0.9883], ["Se", 0.3373, 0.8572, 0.1133], ["Mo", 0.8389, 0.5261, 0.0499], ["Se", 0.5024, 0.1905, 0.9883], ["Se", 0.5047, 0.1917, 0.1134], ["Mo", 0.0054, 0.8577, 0.0494], ["Se", 0.6716, 0.526, 0.9878], ["Se", 0.6726, 0.5263, 0.1129], ["Mo", 0.0051, 0.3576, 0.0501], ["Se", 0.6727, 0.0253, 0.9876], ["Se", 0.6723, 0.0266, 0.1127], ["La", 0.4132, 0.3981, 0.6378], ["O", 0.2198, 0.4248, 0.6172], ["O", 0.7413, 0.0299, 0.856], ["Si", 0.9304, 0.0964, 0.6023], ["La", 0.7432, 0.7102, 0.6111], ["O", 0.7138, 0.8964, 0.2058], ["La", 0.733, 0.2332, 0.8633], ["La", 0.4678, 0.6695, 0.5244], ["O", 0.942, 0.7983, 0.233], ["O", 0.7632, 0.8662, 0.3027], ["Si", 0.088, 0.3968, 0.6481], ["O", 0.7905, 0.389, 0.7193], ["La", 0.0476, 0.8886, 0.7778], ["O", 0.4782, 0.2083, 0.4139], ["O", 0.5241, 0.8906, 0.5613], ["O", 0.3821, 0.3369, 0.8228], ["La", 0.0797, 0.9116, 0.5589], ["O", 0.3207, 0.6712, 0.6981], ["O", 0.5355, 0.3183, 0.7071], ["O", 0.0704, 0.5019, 0.306], ["O", 0.5311, 0.8429, 0.2777], ["O", 0.989, 0.5427, 0.5066], ["O", 0.8874, 0.19, 0.7859], ["O", 0.5406, 0.0968, 0.4875], ["Si", 0.1974, 0.1665, 0.3498], ["O", 0.3408, 0.9335, 0.7877], ["O", 0.7212, 0.8069, 0.5329], ["O", 0.0087, 0.0213, 0.6261], ["O", 0.3115, 0.4009, 0.5073], ["O", 0.3087, 0.0956, 0.488], ["O", 0.0638, 0.0216, 0.3629], ["O", 0.5846, 0.002, 0.7202], ["O", 0.7447, 0.669, 0.3695], ["O", 0.9562, 0.7153, 0.6003], ["O", 0.6006, 0.9118, 0.379], ["La", 0.4015, 0.0716, 0.7174], ["Si", 0.7142, 0.5124, 0.3698], ["O", 0.1333, 0.9212, 0.8626], ["O", 0.2344, 0.2016, 0.6755], ["Si", 0.3547, 0.5906, 0.7415], ["O", 0.7485, 0.9148, 0.7753], ["O", 0.3691, 0.4656, 0.7204], ["O", 0.5702, 0.1842, 0.3239], ["O", 0.7725, 0.0104, 0.6146], ["Si", 0.6759, 0.3612, 0.6763], ["O", 0.851, 0.9852, 0.4469], ["O", 0.2583, 0.6062, 0.4897], ["Si", 0.8507, 0.0446, 0.8133], ["La", 0.7277, 0.0274, 0.514], ["O", 0.8462, 0.2518, 0.3694], ["Si", 0.1423, 0.6245, 0.346], ["Si", 0.4874, 0.242, 0.3528], ["O", 0.0639, 0.3723, 0.7079], ["O", 0.9834, 0.0399, 0.8275], ["O", 0.306, 0.6819, 0.3575], ["O", 0.0534, 0.6974, 0.737], ["La", 0.4442, 0.0532, 0.5716], ["La", 0.1646, 0.7383, 0.4691], ["O", 0.0537, 0.3059, 0.4534], ["La", 0.835, 0.0476, 0.3649], ["O", 0.7651, 0.0882, 0.277], ["Si", 0.4148, 0.0753, 0.4522], ["La", 0.5485, 0.6963, 0.3506], ["La", 0.0817, 0.103, 0.4603], ["O", 0.5192, 0.6173, 0.4407], ["O", 0.0775, 0.5636, 0.4027], ["O", 0.6897, 0.5411, 0.5319], ["La", 0.6474, 0.4297, 0.7899], ["O", 0.141, 0.9392, 0.6818], ["La", 0.0996, 0.3986, 0.5337], ["O", 0.3318, 0.1616, 0.3308], ["O", 0.7313, 0.4798, 0.428], ["La", 0.5211, 0.8342, 0.6503], ["La", 0.7741, 0.7132, 0.4663], ["La", 0.2591, 0.472, 0.4168], ["O", 0.2423, 0.2532, 0.4021], ["La", 0.4802, 0.3584, 0.4956], ["La", 0.3606, 0.1106, 0.8482], ["O", 0.1366, 0.761, 0.3329], ["O", 0.7306, 0.6705, 0.7753], ["O", 0.0353, 0.494, 0.6245], ["O", 0.2469, 0.1029, 0.7735], ["O", 0.7002, 0.4902, 0.6425], ["O", 0.3501, 0.4871, 0.326], ["O", 0.0073, 0.0522, 0.7236], ["O", 0.1462, 0.2353, 0.3077], ["La", 0.8415, 0.3296, 0.2957], ["La", 0.8748, 0.3776, 0.4413], ["O", 0.5117, 0.6279, 0.6066], ["La", 0.7968, 0.1684, 0.7016], ["O", 0.8417, 0.4395, 0.8251], ["O", 0.8292, 0.2699, 0.5237], ["O", 0.3719, 0.926, 0.6484], ["La", 0.4338, 0.9276, 0.3382], ["La", 0.9525, 0.7892, 0.3145], ["O", 0.6686, 0.2397, 0.6416], ["O", 0.0125, 0.8473, 0.4789], ["O", 0.5864, 0.332, 0.88], ["La", 0.1461, 0.7364, 0.6563], ["O", 0.5583, 0.4071, 0.3509], ["O", 0.4992, 0.0222, 0.8844], ["Si", 0.6753, 0.7612, 0.7506], ["O", 0.3454, 0.9367, 0.4209], ["O", 0.6875, 0.7773, 0.6901], ["O", 0.5107, 0.7065, 0.7644], ["O", 0.576, 0.1851, 0.8008], ["O", 0.9784, 0.1164, 0.544], ["La", 0.5189, 0.9149, 0.8035], ["Si", 0.1012, 0.0558, 0.6782], ["O", 0.8213, 0.5121, 0.3303], ["O", 0.9727, 0.2414, 0.6279], ["La", 0.1863, 0.2694, 0.7646], ["Si", 0.6916, 0.9278, 0.2649], ["O", 0.4489, 0.2655, 0.5756], ["La", 0.8297, 0.4619, 0.5706], ["La", 0.0182, 0.5052, 0.77], ["O", 0.2326, 0.855, 0.553], ["O", 0.2447, 0.5352, 0.7869], ["H", 0.2172, 0.3309, 0.3044], ["H", 0.8845, 0.8253, 0.2159], ["H", 0.2996, 0.5243, 0.3101], ["H", 0.6302, 0.8247, 0.1924], ["H", 0.4896, 0.9697, 0.9141], ["H", 0.0745, 0.951, 0.8768], ["H", 0.4015, 0.4063, 0.8474], ["H", 0.5974, 0.3937, 0.9068]]}, "definitions": "The barrier for holes is the channel's valence edge less the insulator's, and that for electrons is the insulator's conduction edge less the channel's. By our own rule, the glass's valence edge passes over one filled level for every 20 anions, which in oxides usually puts it 0.2 to 0.7 eV under the highest, and with nitrogen can put it further. Its conduction edge passes over up to as many empty levels that are spread over fewer than ten atoms.", "run_times": ["r²SCAN and HSE06 on the channel in our DFT code, 2 runs (3 to 12 atoms): 10 to 58 s each on 16 vCPUs (AMD EPYC).", "melt, quench and vibrations of the glass with PET-MAD, 6 runs (98 atoms): 1,743 to 2,119 s each on 4 vCPUs (AMD EPYC).", "r²SCAN relaxation of the glass in our DFT code, 6 runs (98 atoms): 202 to 848 s each on 16 vCPUs (AMD EPYC, Intel Xeon).", "levels of the glass in our DFT code, once with HSE06 and twice with dielectric-dependent PBE0, 6 runs (98 atoms): 207 to 514 s each on 16 vCPUs (AMD EPYC).", "melt and quench of the film with PET-MAD, 16 runs (126 atoms): 1,905 to 2,427 s each on 4 vCPUs (AMD EPYC).", "relaxation of the sheet on the film with PET-MAD and D3, 16 runs (162 atoms): 372 to 684 s each on 4 vCPUs (AMD EPYC).", "r²SCAN+rVV10 relaxation of the stack in our DFT code, 15 runs (162 atoms): 91 to 214 s each on 16 vCPUs (AMD EPYC, Intel Xeon).", "r²SCAN+rVV10 relaxation of the stack in our DFT code, with no result as it stopped with an error, 2 runs: 268 to 333 s each on 16 vCPUs (AMD EPYC)."]}